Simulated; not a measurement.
{"fragment": "SiI3CH2CHCH2", "formula": "SiC3H5I3", "face": "MnP-type RhSi(011)", "about": "Part of a network of reactions for the thermal atomic layer deposition of RhSi on itself. The slab was cut from the crystal at rev-vdW-DF2's lattice (a = 5.570, b = 3.107, c = 6.393 Å), and is 7.0 Å thick, with its lowest 50% of atoms held and Si outermost. In rev-vdW-DF2 it had the lowest surface energy of 38 endings of 9 low-index faces that aren't polar, each in its smallest cell, at chemical potentials midway between those of the film's equilibria with its two neighbouring solids. In rev-vdW-DF2's tests of this slab with Cl, CO and an adatom, a finer k-mesh than the energies' moved an energy of adsorption by up to 0.02 eV (1.2%), and more held layers by 0.05 eV (3.8%), where the percentages are of those energies' mean size. The film is taken to be this form of the crystal, though it may grow in another, or be amorphous.", "method": "Plane-wave PAW DFT. rev-vdW-DF2 made the structures and vibrations, from starts that learned potentials proposed, and r²SCAN+rVV10, optB88-vdW and RPBE are single points on those structures. optB88-vdW is close kin to rev-vdW-DF2, so their agreement shows little, and RPBE has no dispersion, so it binds large fragments too weakly. A star marks what is adsorbed. Each fragment is alone in its cell on a clean face, where a film that grows is crowded and rough. Energies are electronic, with no zero-point energy unless they say so. The slab is Rh48Si48, with its lowest 48 atoms held, in a cell of 1.58 nm² by 25 Å, with a dipole correction. Its k-mesh is 2×2 shifted for structures and 2×2 shifted for energies, which are extrapolated from a Gaussian smearing of 0.2 eV. Each energy had a search for lower electronic states. rev-vdW-DF2's also tested for a magnet, and the other methods have spin only where it found one. Free molecules and solids were relaxed in rev-vdW-DF2 too, in cells and meshes of their own, and each method has one cutoff for them and the slab. Atoms count as bonded within 1.22 times the sum of their covalent radii plus 0.1 Å, and hollows of different stacking aren't told apart. Wavenumbers are with the slab held still, so by the reduced mass the stretch of a bond to one of its atoms is too low, by up to about half where that atom is much the lighter.", "search": "The learned potential PET-MAD relaxed 112 starts, which were made by bringing the free molecule down onto the face, so a form that lies behind a barrier isn't among them. It then tried 96 changes to the lowest. Another learned potential relaxed 144 more starts. DFT relaxed 5 of the proposed structures.", "known_errors": ["Against 9 binding energies of H, O and small molecules on Ru, Rh and Ir, derived from measurements, the mean absolute error was 0.33 eV (29% of the mean size) in rev-vdW-DF2, 0.49 (43%) in r²SCAN+rVV10, 0.33 (29%) in optB88-vdW and 0.29 (25%) in RPBE. In rev-vdW-DF2, all of them were too strong. RPBE's error is mostly that of NH₃ and two alkanes, which it binds too weakly or not at all. In rev-vdW-DF2, 7 differences between them of over 0.2 eV (0.61 on average) were 25% off, and 100% had the right sign. So rev-vdW-DF2 missed our pass mark (0.2 eV and 25%, with differences under 50% off and 85% right in sign). Trends between faces are barely tested. No measured case had a halogen, a precursor or a large ligand, or was on Mo or a compound.", "A random 75 early fragments were searched again, about three times as hard and from another seed. In rev-vdW-DF2 that found a state over 0.1 eV lower (3% of a mean formation energy) in 6 of them, by at most 0.8 eV. The larger ones among them had had about 50 to 65 starts on PET-MAD, where later ones have 112."], "adsorption_energy_eV": {"reaction": "SiI3CH2CHCH2(g) → SiI3CH2CHCH2*", "rev-vdW-DF2": -1.49, "r²SCAN+rVV10": -1.65, "optB88-vdW": -1.59, "RPBE": -0.01, "range": "1.64 eV, 138% of their mean size (0.16 eV without RPBE)", "signs": "too near zero to tell"}, "formation_energy_eV": {"reaction": "3 CH4(g) + SiH4(g) + 3 HI(g) → SiI3CH2CHCH2* + 7 H2(g)", "rev-vdW-DF2": -0.68, "r²SCAN+rVV10": -0.57, "optB88-vdW": -0.88, "RPBE": 1.47, "range": "2.35 eV, 261% of their mean size (0.31 eV without RPBE)", "signs": "differ, but only by RPBE's"}, "desorption": {"about": "Whole, by detailed balance with an ideal gas, assuming that every collision sticks with no barrier, on 15 sites a nm². It may react sooner. The adsorbate's atoms vibrate harmonically on a rigid slab, with imaginary modes and those under 50 cm⁻¹ raised to that, which understates the entropy of what is loosely bound.", "°C": [200, 300, 400], "rev-vdW-DF2_zero_point_change_on_adsorbing_eV": 0.02, "free_energy_of_adsorption_at_10_Pa_eV": {"rev-vdW-DF2": [0.11, 0.44, 0.76], "r²SCAN+rVV10": [-0.05, 0.28, 0.6], "optB88-vdW": [0.0, 0.33, 0.65]}, "log10_rate_constant_per_s": {"rev-vdW-DF2": [4.7, 7.4, 9.2], "r²SCAN+rVV10": [3.0, 6.0, 8.0], "optB88-vdW": [3.6, 6.4, 8.4], "range": [1.7, 1.4, 1.2]}, "unbound_at_this_structure_or_too_weakly_bound_for_a_rate_in": ["RPBE"]}, "in_rev-vdW-DF2": {"bonded": "C to 1 Si (×2); I to 1 Rh", "bonds_to_the_slab_Å": {"C1–Si(s)": [1.94], "C4–Si(s)": [1.98], "I10–Rh(s)": [2.82]}, "own_bonds_Å": {"C1–C4": 1.57, "C4–C6": 1.54, "C6–Si9": 1.89, "Si9–I10": 2.52, "Si9–I11": 2.48, "Si9–I12": 2.46}, "bader_charge_e": -1.08, "bader_charges_e": {"C1": -0.61, "C4": -0.54, "C6": -0.68, "Si9": 1.85, "I10": -0.29, "I11": -0.42, "I12": -0.46}, "work_function_eV": {"clean": 4.84, "with_it": 4.51}, "d_band_centre_of_the_bonded_atoms_when_clean_eV": -2.08, "largest_move_of_a_slab_atom_Å": 0.39, "wavenumbers_cm-1": "14 22 30 38 46 56 77 92 106 122 181 238 306 342 356 403 441 557 651 713 748 884 988 1030 1044 1108 1173 1202 1262 1370 1381 2889 2897 2909 2944 2961", "poses_and_their_eV_above_it_on_the_structures_mesh": [["C to 1 Si (×2); I to 1 Rh", 0.0], ["C to 1 Rh; C to 1 Si; I to 1 Rh", 0.08], ["C to 1 Rh; C to 1 Si; I to 1 Rh", 0.13], ["C to 1 Rh; C to 1 Si; I to 1 Rh (×2)", 0.14]], "structure_Å": "C1 0.00 0.00 2.06; H2 0.99 -0.12 2.53; H3 -0.56 0.75 2.65; C4 -0.77 -1.37 2.09; H5 -1.84 -1.14 2.20; C6 -0.33 -2.17 3.32; H7 0.75 -2.42 3.26; H8 -0.46 -1.57 4.24; Si9 -1.16 -3.83 3.68; I10 -0.09 -5.56 2.20; I11 -3.60 -3.78 3.24; I12 -0.74 -4.45 6.02; Si(s) 0.40 0.67 0.27; Si(s) -0.79 -2.25 0.31; Rh(s) -1.01 -4.71 -0.33"}, "run_times": ["a search for a fragment's poses with the learned potential PET-MAD (108 atoms): 680 s on 16 vCPUs (AMD EPYC).", "relaxations with a learned potential, and not DFT (108 atoms): 30 s on one shared H100.", "rev-vdW-DF2 relaxation of a slab, 6 runs (96 to 108 atoms): 34 to 573 s each on 16 vCPUs (AMD EPYC, Intel Xeon).", "rev-vdW-DF2 single point on a slab, with a search for lower electronic states, 4 runs (96 to 108 atoms): 30 to 416 s each on 16 vCPUs (AMD EPYC, Intel Xeon).", "r²SCAN+rVV10 single point on a slab, with a search for lower electronic states, 2 runs (96 to 108 atoms): 138 to 333 s each on 16 vCPUs (AMD EPYC, Intel Xeon).", "optB88-vdW single point on a slab, with a search for lower electronic states, 2 runs (96 to 108 atoms): 26 to 57 s each on 16 vCPUs (AMD EPYC).", "RPBE single point on a slab, with a search for lower electronic states, 2 runs (96 to 108 atoms): 19 to 85 s each on 16 vCPUs (AMD EPYC, Intel Xeon).", "rev-vdW-DF2 force constants of an adsorbate by finite differences in the DFT code, 2 runs (108 atoms): 1,081 to 1,350 s each on 16 vCPUs (Intel Xeon)."]}